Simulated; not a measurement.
{"material": "Im-3m Ir₃Ge₇(110) on P6₃/mmc Mg(0001)", "family": "joints between two conductors", "design": {"substrate": "Mg", "film": "Ir3Ge7", "fit": 1}, "method": "One abrupt interface between two stoichiometric slabs in vacuum, at 0 K, with the film strained to the substrate. Indices are on the axes of each space group's standard setting. Each crystal was relaxed beforehand in r²SCAN+rVV10 in VASP. The learned potential PET-MAD ranked its faces and endings, and with D3 chose the arrangement, and but for magnetic metals and some other magnets set the film's thinning and inner displacements and each slab's far face, which DFT holds as they are. r²SCAN+rVV10 in our DFT code (PAW, 480 eV, dipole correction) relaxed up to 6 Å on each side of the interface, and the same atoms of each slab alone, for up to three pairs of endings. The values are those of the pair with the highest work of separation less the cost of its two cuts, which is the potential's less what the bare slabs gain in DFT.", "check_against_measurements": {"summary": "The works were compared with published values for 30 pairs. The 6 pairs of solid elements, whose values rest on estimated surface energies, were 0.27 J/m² off (root mean square), but the 24 of a metal on a carbide, nitride or boride, mostly measured as liquid drops and then raised by 28% (the median by which the solid metals' calculated surface energies exceed their liquids' measured surface tensions), were 1.3 J/m² too high on average, and their differences hardly beat predicting none (1.15 against 1.26 J/m²). The work functions of 41 faces, nearly all of elements, were 0.31 eV off, and 0.11 eV too low on average. Works between other compounds, and the distance, are unchecked. About a fifth of the library was added after this comparison: most of its magnets, ordered alloys and semimetals, every crystal of over 24 atoms, and those with Pr, Nd or a noble gas.", "properties": {"work of separation": {"bar": "missed, with an error in a change of 1.18 J/m², against a bar of 0.45 and 1.44 for predicting no change", "least_change_taken_as_resolved": "1.45 J/m²"}, "contact potential": {"bar": "missed, with an error in a change of 0.41 eV, against a bar of 0.30 and 0.82 for predicting no change", "least_change_taken_as_resolved": "0.45 eV"}}}, "warnings": ["Nothing tests how far the two crystals would react in time, or whether this interface could be grown. Other faces, endings or oxygen contents can give very different values."], "caution": "Some of these results are doubtful; see the notes after them.", "substrate": {"formula": "Mg", "space_group": "P6_3/mmc", "lattice_lengths_A": [3.142, 3.142, 5.236], "face": "(0001)", "cells_in_the_ending": 1, "outer_planes_before_relaxing": "Mg, Mg at 2.6 Å", "bare_work_function_eV": 3.88}, "film": {"formula": "Ir3Ge7", "space_group": "Im-3m", "lattice_lengths_A": [8.674, 8.674, 8.674], "face": "(110)", "cells_in_the_ending": 1, "outer_planes_before_relaxing": "Ir₂Ge₂, Ge₂ at 1.0 Å, Ir₂Ge₂ at 2.0 Å, Ge₂ at 2.5 Å", "on_the_relaxed_bare_face": "each element's outermost atom lies at a depth of 0.0 Å for Ge and 0.4 Å for Ir", "note": "The lattice lengths are the unstrained crystal's, and the bare levels the strained film's.", "bare_work_function_eV": 4.84}, "fit": "3 cells of Ir₃Ge₇(110) on 18 of Mg(0001), with [001] along [5-4-10], in 153.9 Å² and 210 atoms; the film is strained by +1.1% and −4.7% in the plane and +1.7% along its normal", "values": {"work_of_separation_J_per_m2": 2.2, "shortest_distance_across_A": 2.56, "contact_potential_eV": 0.96}, "standard_errors": {}, "definitions": {"work_of_separation_J_per_m2": "The energy to part the interface into two relaxed slabs, with the film still strained.", "shortest_distance_across_A": "The shortest distance between an atom of the substrate and one of the film.", "contact_potential_eV": "The film's work function less the substrate's, on the bare faces that join."}, "search": ["the learned potential PET-MAD, with D3's dispersion, relaxed 30 placings of 3 pairs of endings, and has a work of separation of 2.25 J/m² for this one", "Mg ends, before relaxing and in one cell of its face, in Mg, Mg at 2.6 Å", "Ir₃Ge₇ ends, before relaxing and in one cell of its face, in Ir₂Ge₂, Ge₂ at 1.0 Å, Ir₂Ge₂ at 2.0 Å, Ge₂ at 2.5 Å"], "other_endings": ["in the same DFT with Ir₃Ge₇ ending in Ge, Ir₂Ge₂ at 1.0 Å, Ge₂ at 1.5 Å (the cut goes through a plane of Ge₂, and leaves it partly filled, with Ge), which ranks 0.46 J/m² behind: contact potential +0.89 eV and work of separation 1.74 J/m², with a bare work function of 4.77 eV for Ir₃Ge₇ and Ge–Mg nearest across (its joined cell's furthest atom, of Mg, moved 1.05 Å)", "in the same DFT with Ir₃Ge₇ ending in Ge₂, Ir₂Ge₄ at 1.5 Å, which ranks 0.81 J/m² behind: contact potential +0.72 eV and work of separation 1.35 J/m², with a bare work function of 4.60 eV for Ir₃Ge₇ and Ge–Mg nearest across (its joined cell's furthest atom, of Mg, moved 2.42 Å; less sure, for a rearranged joined cell and the start of a reaction or of mixing)"], "bonding": "shortest distance across 2.56 Å (Ir–Mg, the film's atom first); contacts within 1.17 times their covalent radii and 0.7 Å of both atoms' shortest: Ir–Mg 14.3 per nm² at 2.56–3.24 Å, Ge–Mg 14.3 per nm² at 2.61–3.04 Å", "structure": {"cell_A": [[-1.571, 8.163, 0.0], [-18.851, 0.0, 0.0], [0.0, 0.0, 38.4]], "symbols": "Mg Mg Mg Mg Mg Mg Mg Mg Mg Mg Mg Mg Mg Mg Mg Mg Mg Mg Mg Mg Mg Mg Mg Mg Mg Mg Mg Mg Mg Mg Mg Mg Mg Mg Mg Mg Mg Mg Mg Mg Mg Mg Mg Mg Mg Mg Mg Mg Mg Mg Mg Mg Mg Mg Mg Mg Mg Mg Mg Mg Mg Mg Mg Mg Mg Mg Mg Mg Mg Mg Mg Mg Mg Mg Mg Mg Mg Mg Mg Mg Mg Mg Mg Mg Mg Mg Mg Mg Mg Mg Ge Ge Ir Ir Ge Ge Ge Ge Ge Ge Ge Ge Ir Ir Ge Ge Ir Ir Ge Ge Ge Ge Ir Ir Ge Ge Ge Ge Ge Ge Ge Ge Ir Ir Ge Ge Ir Ir Ge Ge Ge Ge Ir Ir Ge Ge Ge Ge Ge Ge Ge Ge Ir Ir Ge Ge Ir Ir Ge Ge Ge Ge Ir Ir Ge Ge Ge Ge Ge Ge Ge Ge Ir Ir Ge Ge Ir Ir Ge Ge Ge Ge Ir Ir Ge Ge Ge Ge Ge Ge Ge Ge Ir Ir Ge Ge Ir Ir Ge Ge Ge Ge Ir Ir Ge Ge Ge Ge Ge Ge Ge Ge Ir Ir Ge Ge Ir Ir Ge Ge", "substrate_atoms": 90, "positions_from_the_learned_potential_A": [[-14.14, 0.91, 6.96], [-15.71, 1.81, 9.58], [-14.14, 0.91, 12.17], [-15.65, 1.79, 14.79], [-14.07, 0.76, 17.43], [-15.71, 3.63, 6.96], [-17.28, 4.53, 9.58], [-15.71, 3.63, 12.17], [-17.41, 4.62, 14.74], [-15.82, 3.77, 17.03], [-17.28, 6.35, 6.96], [-18.85, 7.25, 9.58], [-17.28, 6.35, 12.17], [-18.77, 7.3, 14.69], [-17.34, 6.4, 17.79], [-11.0, 0.91, 6.96], [-12.57, 1.81, 9.58], [-11.0, 0.91, 12.17], [-12.56, 1.77, 14.72], [-11.01, 0.88, 17.23], [-12.57, 3.63, 6.96], [-14.14, 4.53, 9.58], [-12.57, 3.63, 12.17], [-14.14, 4.54, 14.64], [-12.7, 3.51, 17.14], [-14.14, 6.35, 6.96], [-15.71, 7.25, 9.58], [-14.14, 6.35, 12.17], [-15.69, 7.19, 14.85], [-13.81, 6.28, 17.16], [-7.85, 0.91, 6.96], [-9.42, 1.81, 9.58], [-7.85, 0.91, 12.17], [-9.44, 1.88, 14.69], [-7.89, 1.25, 17.21], [-9.43, 3.63, 6.96], [-10.99, 4.53, 9.58], [-9.43, 3.63, 12.17], [-10.97, 4.59, 14.83], [-9.8, 3.65, 17.57], [-11.0, 6.35, 6.96], [-12.57, 7.25, 9.58], [-11.0, 6.35, 12.17], [-12.47, 7.28, 14.72], [-10.83, 6.53, 17.84], [-4.71, 0.91, 6.96], [-6.28, 1.81, 9.58], [-4.71, 0.91, 12.17], [-6.31, 1.77, 14.69], [-4.72, 0.44, 17.53], [-6.28, 3.63, 6.96], [-7.85, 4.53, 9.58], [-6.28, 3.63, 12.17], [-7.83, 4.53, 15.06], [-5.83, 3.44, 17.28], [-7.85, 6.35, 6.96], [-9.42, 7.25, 9.58], [-7.85, 6.35, 12.17], [-9.39, 7.25, 14.94], [-7.42, 5.88, 18.72], [-1.57, 0.91, 6.96], [-3.14, 1.81, 9.58], [-1.57, 0.91, 12.17], [-3.29, 1.81, 14.72], [-1.6, 1.22, 16.91], [-3.14, 3.63, 6.96], [-4.71, 4.53, 9.58], [-3.14, 3.63, 12.17], [-4.74, 4.5, 14.62], [-3.15, 2.77, 18.92], [-4.71, 6.35, 6.96], [-6.28, 7.25, 9.58], [-4.71, 6.35, 12.17], [-6.3, 7.22, 14.76], [-4.46, 6.14, 17.01], [-17.28, 0.91, 6.96], [-18.85, 1.81, 9.58], [-17.28, 0.91, 12.17], [-18.72, 1.87, 14.75], [-17.26, 1.16, 17.6], [-18.85, 3.63, 6.96], [-1.57, 4.53, 9.58], [-18.85, 3.63, 12.17], [-1.66, 4.45, 15.04], [-19.06, 3.79, 18.12], [-1.57, 6.35, 6.96], [-3.14, 7.25, 9.58], [-1.57, 6.35, 12.17], [-3.11, 7.29, 14.63], [-1.45, 6.72, 17.06], [-12.51, 0.42, 31.43], [-15.19, 0.0, 31.44], [-14.13, 1.59, 29.65], [-15.18, 7.0, 29.65], [-19.28, 6.11, 29.91], [-16.83, 5.18, 29.91], [-11.15, 8.03, 29.94], [-12.92, 5.99, 29.95], [-17.02, 8.03, 28.33], [-12.29, 0.54, 28.32], [-14.37, 2.96, 27.67], [-14.94, 5.63, 27.67], [-9.89, 1.11, 27.62], [-19.42, 7.48, 27.62], [-12.04, 7.01, 26.75], [-18.06, 5.65, 26.71], [-11.82, 0.68, 25.67], [-17.49, 7.9, 25.67], [-14.15, 1.58, 25.64], [-15.15, 7.0, 25.64], [-19.95, 7.35, 25.12], [-9.36, 1.23, 25.12], [-14.9, 5.63, 23.55], [-14.4, 2.96, 23.54], [-13.19, 7.48, 23.52], [-16.11, 1.12, 23.56], [-17.2, 6.55, 23.56], [-12.1, 2.03, 23.53], [-9.3, 1.25, 21.94], [-20.0, 7.34, 21.97], [-15.17, 7.11, 21.43], [-14.13, 1.53, 21.35], [-17.58, 7.89, 21.53], [-11.7, 0.73, 21.46], [-18.09, 5.65, 20.44], [-12.05, 7.07, 20.28], [-19.54, 7.42, 19.5], [-9.62, 1.17, 19.44], [-15.05, 5.73, 19.39], [-14.36, 2.86, 19.24], [-19.32, 3.14, 31.43], [-3.15, 2.72, 31.44], [-2.09, 4.31, 29.65], [-1.56, 1.56, 29.65], [-5.66, 0.67, 29.91], [-4.78, 7.9, 29.91], [-16.39, 2.59, 29.94], [-18.16, 0.55, 29.95], [-3.4, 2.59, 28.33], [-19.1, 3.26, 28.32], [-2.33, 5.68, 27.67], [-1.32, 0.18, 27.67], [-16.7, 3.83, 27.62], [-5.8, 2.04, 27.62], [-17.27, 1.57, 26.75], [-4.44, 0.21, 26.71], [-18.63, 3.4, 25.67], [-3.87, 2.46, 25.67], [-2.11, 4.3, 25.64], [-1.54, 1.56, 25.64], [-6.33, 1.9, 25.12], [-16.17, 3.95, 25.12], [-1.3, 0.18, 23.57], [-2.36, 5.68, 23.58], [-18.41, 2.01, 23.57], [-4.08, 3.84, 23.57], [-3.59, 1.09, 23.58], [-18.9, 4.75, 23.57], [-16.13, 3.94, 21.96], [-6.37, 1.89, 21.98], [-1.53, 1.61, 21.44], [-2.09, 4.24, 21.46], [-3.96, 2.44, 21.53], [-18.56, 3.4, 21.53], [-4.42, 0.18, 20.43], [-17.28, 1.55, 20.34], [-5.85, 1.96, 19.48], [-16.67, 3.84, 19.5], [-1.4, 0.26, 19.33], [-2.35, 5.5, 19.3], [-7.27, 5.86, 31.43], [-9.95, 5.44, 31.44], [-8.89, 7.03, 29.65], [-8.37, 4.28, 29.65], [-12.47, 3.39, 29.91], [-10.02, 2.46, 29.91], [-4.34, 5.31, 29.94], [-6.11, 3.27, 29.95], [-10.21, 5.31, 28.33], [-7.06, 5.99, 28.32], [-7.56, 0.24, 27.67], [-8.13, 2.91, 27.67], [-4.66, 6.55, 27.62], [-12.61, 4.76, 27.62], [-5.23, 4.29, 26.75], [-11.25, 2.93, 26.71], [-6.58, 6.12, 25.67], [-10.68, 5.18, 25.67], [-8.92, 7.02, 25.64], [-8.35, 4.28, 25.64], [-13.14, 4.63, 25.12], [-4.12, 6.67, 25.12], [-8.1, 2.9, 23.57], [-7.6, 0.24, 23.57], [-6.37, 4.73, 23.58], [-10.91, 6.56, 23.56], [-10.42, 3.83, 23.54], [-6.87, 7.47, 23.58], [-4.08, 6.65, 21.99], [-13.19, 4.63, 21.93], [-8.4, 4.34, 21.48], [-8.92, 6.92, 21.52], [-10.79, 5.17, 21.5], [-6.51, 6.11, 21.54], [-11.24, 2.94, 20.22], [-5.25, 4.27, 20.32], [-12.72, 4.82, 19.43], [-4.61, 6.54, 19.54], [-8.01, 3.1, 19.37], [-8.97, 8.12, 19.39]], "relaxed_positions_A": [[-14.14, 0.91, 6.96], [-15.71, 1.81, 9.58], [-14.14, 0.91, 12.17], [-15.66, 1.8, 14.78], [-14.09, 0.78, 17.44], [-15.71, 3.63, 6.96], [-17.28, 4.53, 9.58], [-15.71, 3.63, 12.17], [-17.42, 4.64, 14.74], [-15.85, 3.74, 17.05], [-17.28, 6.35, 6.96], [-18.85, 7.25, 9.58], [-17.28, 6.35, 12.17], [-18.76, 7.32, 14.69], [-17.3, 6.39, 17.89], [-11.0, 0.91, 6.96], [-12.57, 1.81, 9.58], [-11.0, 0.91, 12.17], [-12.56, 1.78, 14.71], [-11.04, 0.9, 17.25], [-12.57, 3.63, 6.96], [-14.14, 4.53, 9.58], [-12.57, 3.63, 12.17], [-14.16, 4.55, 14.65], [-12.73, 3.49, 17.16], [-14.14, 6.35, 6.96], [-15.71, 7.25, 9.58], [-14.14, 6.35, 12.17], [-15.69, 7.21, 14.84], [-13.8, 6.29, 17.23], [-7.85, 0.91, 6.96], [-9.42, 1.81, 9.58], [-7.85, 0.91, 12.17], [-9.46, 1.88, 14.68], [-7.92, 1.31, 17.22], [-9.43, 3.63, 6.96], [-10.99, 4.53, 9.58], [-9.43, 3.63, 12.17], [-10.98, 4.59, 14.84], [-9.88, 3.68, 17.69], [-11.0, 6.35, 6.96], [-12.57, 7.25, 9.58], [-11.0, 6.35, 12.17], [-12.49, 7.29, 14.73], [-10.83, 6.57, 17.87], [-4.71, 0.91, 6.96], [-6.28, 1.81, 9.58], [-4.71, 0.91, 12.17], [-6.33, 1.8, 14.68], [-4.77, 0.44, 17.56], [-6.28, 3.63, 6.96], [-7.85, 4.53, 9.58], [-6.28, 3.63, 12.17], [-7.86, 4.52, 15.07], [-5.8, 3.48, 17.34], [-7.85, 6.35, 6.96], [-9.42, 7.25, 9.58], [-7.85, 6.35, 12.17], [-9.41, 7.27, 14.89], [-7.37, 5.88, 18.86], [-1.57, 0.91, 6.96], [-3.14, 1.81, 9.58], [-1.57, 0.91, 12.17], [-3.29, 1.82, 14.7], [-1.62, 1.2, 16.94], [-3.14, 3.63, 6.96], [-4.71, 4.53, 9.58], [-3.14, 3.63, 12.17], [-4.75, 4.52, 14.64], [-3.17, 2.74, 18.99], [-4.71, 6.35, 6.96], [-6.28, 7.25, 9.58], [-4.71, 6.35, 12.17], [-6.31, 7.25, 14.77], [-4.46, 6.2, 17.05], [-17.28, 0.91, 6.96], [-18.85, 1.81, 9.58], [-17.28, 0.91, 12.17], [-18.73, 1.88, 14.75], [-17.27, 1.13, 17.62], [-18.85, 3.63, 6.96], [-1.57, 4.53, 9.58], [-18.85, 3.63, 12.17], [-1.66, 4.45, 14.98], [-19.09, 3.75, 18.34], [-1.57, 6.35, 6.96], [-3.14, 7.25, 9.58], [-1.57, 6.35, 12.17], [-3.1, 7.3, 14.64], [-1.42, 6.67, 17.09], [-12.51, 0.43, 31.46], [-15.19, 0.0, 31.47], [-14.13, 1.59, 29.68], [-15.17, 7.0, 29.68], [-19.27, 6.12, 29.94], [-16.83, 5.18, 29.94], [-11.15, 8.03, 29.97], [-12.92, 6.0, 29.97], [-17.01, 8.03, 28.36], [-12.29, 0.55, 28.35], [-14.37, 2.96, 27.7], [-14.93, 5.63, 27.7], [-9.89, 1.11, 27.65], [-19.41, 7.48, 27.65], [-12.03, 7.02, 26.78], [-18.06, 5.66, 26.74], [-11.82, 0.68, 25.7], [-17.49, 7.91, 25.7], [-14.15, 1.58, 25.67], [-15.15, 7.01, 25.67], [-19.95, 7.35, 25.15], [-9.36, 1.23, 25.15], [-14.89, 5.64, 23.57], [-14.4, 2.95, 23.56], [-13.19, 7.49, 23.56], [-16.1, 1.12, 23.59], [-17.2, 6.55, 23.59], [-12.1, 2.03, 23.56], [-9.28, 1.27, 21.97], [-20.0, 7.34, 22.0], [-15.15, 7.13, 21.5], [-14.14, 1.53, 21.42], [-17.57, 7.9, 21.54], [-11.7, 0.73, 21.47], [-18.09, 5.65, 20.49], [-12.05, 7.08, 20.31], [-19.52, 7.41, 19.51], [-9.63, 1.18, 19.44], [-15.01, 5.7, 19.48], [-14.34, 2.85, 19.29], [-19.32, 3.15, 31.46], [-3.14, 2.73, 31.47], [-2.08, 4.31, 29.68], [-1.56, 1.56, 29.68], [-5.66, 0.68, 29.94], [-4.78, 7.9, 29.94], [-16.39, 2.59, 29.97], [-18.15, 0.55, 29.97], [-3.4, 2.59, 28.36], [-19.1, 3.27, 28.35], [-2.32, 5.68, 27.7], [-1.32, 0.19, 27.7], [-16.7, 3.83, 27.65], [-5.8, 2.04, 27.65], [-17.27, 1.57, 26.78], [-4.44, 0.21, 26.74], [-18.62, 3.4, 25.7], [-3.87, 2.46, 25.7], [-2.11, 4.3, 25.67], [-1.54, 1.57, 25.67], [-6.33, 1.91, 25.15], [-16.16, 3.96, 25.15], [-1.29, 0.19, 23.59], [-2.35, 5.67, 23.59], [-18.42, 2.02, 23.59], [-4.08, 3.84, 23.6], [-3.59, 1.1, 23.61], [-18.9, 4.75, 23.59], [-16.11, 3.97, 22.0], [-6.39, 1.88, 22.01], [-1.53, 1.62, 21.49], [-2.1, 4.22, 21.53], [-3.96, 2.44, 21.56], [-18.56, 3.4, 21.53], [-4.43, 0.19, 20.46], [-17.27, 1.55, 20.37], [-5.85, 1.96, 19.49], [-16.64, 3.84, 19.52], [-1.37, 0.23, 19.38], [-2.34, 5.48, 19.34], [-7.27, 5.87, 31.46], [-9.95, 5.45, 31.47], [-8.89, 7.03, 29.68], [-8.37, 4.28, 29.68], [-12.47, 3.4, 29.94], [-10.02, 2.46, 29.94], [-4.34, 5.31, 29.97], [-6.11, 3.27, 29.97], [-10.21, 5.31, 28.36], [-7.05, 5.99, 28.35], [-7.56, 0.24, 27.7], [-8.13, 2.91, 27.7], [-4.65, 6.55, 27.65], [-12.61, 4.76, 27.65], [-5.23, 4.29, 26.78], [-11.25, 2.93, 26.74], [-6.58, 6.12, 25.7], [-10.68, 5.19, 25.7], [-8.92, 7.02, 25.67], [-8.35, 4.29, 25.67], [-13.14, 4.63, 25.15], [-4.12, 6.68, 25.15], [-8.1, 2.91, 23.59], [-7.6, 0.23, 23.59], [-6.38, 4.73, 23.61], [-10.9, 6.56, 23.59], [-10.41, 3.84, 23.57], [-6.87, 7.47, 23.6], [-4.07, 6.67, 22.04], [-13.19, 4.62, 21.96], [-8.39, 4.36, 21.54], [-8.94, 6.93, 21.55], [-10.78, 5.18, 21.51], [-6.51, 6.11, 21.56], [-11.24, 2.94, 20.28], [-5.24, 4.27, 20.37], [-12.7, 4.81, 19.44], [-4.58, 6.54, 19.58], [-8.02, 3.11, 19.43], [-8.98, 8.12, 19.4]], "largest_force_eV_per_A": 0.031}, "notes_on_the_results": {"warnings": ["The joined cell has rearranged, moving an atom of Mg in Mg by 1.8 Å, and another search could end elsewhere.", "The crystals have begun to react or mix, and the values include that. These atoms have lost at least half of their shortest bonds to their own crystal, and are bonded to the other: 1 Mg of Mg (from Mg to Ir)."]}, "run_times": ["structure search with the learned potential PET-MAD and D3 (210 atoms): 465 s on 16 vCPUs (AMD EPYC).", "r²SCAN+rVV10 relaxation of a slab in our DFT code, 7 runs (90 to 210 atoms): 119 to 1,467 s each on 16 vCPUs (AMD EPYC, Intel Xeon).", "r²SCAN+rVV10 single point of a slab in our DFT code, 3 runs (210 atoms): 257 to 369 s each on 60 vCPUs (Intel Xeon).", "r²SCAN+rVV10 single point of a slab in our DFT code, 4 runs (90 to 120 atoms): 70 to 328 s each on 16 vCPUs (Intel Xeon)."]}